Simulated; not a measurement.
{"formula": "Ca2FeO4", "space_group": "Pbam", "property": "magnetic ground state among collinear orders", "method": {"name": "r²SCAN+U (U = 2.5 eV on Fe)", "program": "dft", "known_error": "On oxides and halides with a U in our tests, it told rightly whether a magnet has a net moment or is an antiferromagnet in 158 of 184, missed measured ordered moments by 0.3 μB on average, and gave an order to 10 of 11 that really have none. Its competing phases and elements may have used any of our builds. Put on one zero, their energies agreed within 0.13 meV per atom in nine of ten, but about one magnetic run in fifty ended in another state."}, "notes": ["The moments are spins alone, and a site's is that within a sphere whose radius is about 0.4 of its atom's shortest bond.", "A label such as O1 counts that element's sites, in the structure's order.", "The polarisation is averaged over about 0.1 eV."], "caution": "Some of these results are doubtful; see the notes after them.", "structure": {"cell": {"a": 5.728, "b": 9.077, "c": 3.215}, "sites": [["Ca", "4g", 0.0877, 0.3184, 0], ["Fe", "2b", 0, 0, 0.5], ["O", "4g", 0.2209, 0.0534, 0], ["O", "4h", 0.12, 0.8142, 0.5]], "relaxed_in": "r²SCAN+U (U = 2.5 eV on Fe)", "starting_structure": "a calculated one from the Open Quantum Materials Database"}, "values": {"magnetic_order": "ferromagnetic", "kind_of_order_is_decided_in_this_method": false, "net_moment_μB_per_formula_unit": 4.0, "magnetisation_T": 0.56, "site_moments_μB": {"Fe": 3.34, "O1": 0.11}, "spin_polarisation_at_fermi_level_percent": 100, "whole_band_gap_of_the_insulating_spin_eV": 2.29, "list_of_orders": [{"order": "parallel spins", "energy_meV_per_magnetic_atom": 0}, {"order": "spins opposed in none of the Fe–Fe pairs at 3.22 Å, half at 5.37 Å and all at 5.73 Å", "energy_meV_per_magnetic_atom": 1.1}, {"order": "spins opposed in none of the Fe–Fe pairs at 3.22 Å, half at 5.37 Å and none at 5.73 Å", "energy_meV_per_magnetic_atom": 2.7}, {"order": "spins opposed in none of the Fe–Fe pairs at 3.22 Å, all at 5.37 Å and none at 5.73 Å", "energy_meV_per_magnetic_atom": 5.5}, {"order": "spins opposed in all of the Fe–Fe pairs at 3.22 Å, all at 5.37 Å and none at 5.73 Å", "energy_meV_per_magnetic_atom": 36}]}, "ground_state": {"method": "r²SCAN+U", "program": "dft", "energy_above_hull_meV_per_atom": 34}, "notes_on_the_results": {"notes": ["By their coarse meshes of k-points, the list's energies can be several meV off.", "Another structure of this formula, one built by analogy in space group Pbca, lies 33 meV per atom below the crystal.", "The magnetic order is undecided, since the lowest states are too close to rank with confidence. One of them has opposed spins and no net moment, and the values are for another.", "This is the lowest state found from 11 collinear starts. The list's distances and energies, per Fe, are from rougher runs with fewer k-points, on the structure relaxed from parallel spins. With the full k-points, and relaxed only where that promised a gain, the best other state lies 1.0 meV per Fe higher. The gap depends on the order: in r²SCAN+U and on the same k-points, another state, with opposed spins and no net moment, has a gap of 0.28 eV. The list leaves out further states, from +14.3 up.", "The electrons with a U may settle in several states, and this is the lowest that a search found in this cell.", "It is a half-metal, with its gap in the minority spin.", "The crystal comes out as a metal with its U, which suits insulators: a U favours moments, and an order of charges or orbitals that would open a gap can be missed."]}}